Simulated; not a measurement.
{"formula": "LiCo6P4", "space_group": "P-6m2", "property": "relaxed structure and formation energy", "method": {"name": "r²SCAN", "program": "dft", "known_error": "On magnetic metals in our tests, it missed measured formation enthalpies by 0.08 eV per atom and volumes by 2% on average. Its competing phases and elements may have used any of our builds. Put on one zero, their energies agreed within 0.13 meV per atom in nine of ten, but about one magnetic run in fifty ended in another state."}, "notes": ["A learned potential took the relaxation's first steps, and DFT finished it. No distortion of lower symmetry was looked for, except any that an order of spins or orbitals brings, so the crystal may be unstable against one.", "The hull is built from a list of measured and predicted phases of these elements, in the same method. Most of those were relaxed by a learned potential and then loosely by DFT, which in a few left the potential's cell as it was.", "In our tests the cohesive energies of 22 transition metals missed by 0.4 eV per atom on average, and a compound carries its elements' errors in proportion.", "The states at the Fermi level are averaged over about 0.1 eV.", "A label such as Co1 counts that element's sites, in the structure's order.", "The formation energy is relative to bcc Li, ferromagnetic fcc Co (lower in r²SCAN than its usual form) and black P (measured enthalpies usually start from red P or else from white P, which lies higher).", "Our list of phases has no other structure of this formula, so none was compared.", "r²SCAN puts the magnetic metals Cr, Fe and Co too low in energy beside many of their compounds, so one that has been made can seem unstable, most of all where that element is among its competing phases. In our tests, the formation energies of CoSb, Co₂P, Zr₂Co, HfCo₂, FeGe, FeSi and Cr₃Si lay about 0.1 to 0.2 eV per atom above measured ones, but those of Pt's alloys with Cr or Fe (CrPt₃, FePt, FePt₃ and Fe₃Pt) lay about as far below.", "r²SCAN can give a metal moments that are too large, or that the real one lacks, and can choose the wrong order."], "structure": {"cell": {"a": 6.481, "c": 3.316}, "sites": [["Li", "1a", 0, 0, 0], ["Co", "3j", 0.5359, 0.4641, 0], ["Co", "3k", 0.2006, 0.7994, 0.5], ["P", "1c", "1/3", "2/3", 0], ["P", "3k", 0.8183, 0.1817, 0.5]], "relaxed_in": "r²SCAN", "before_relaxation": {"source": "a calculated one from the Materials Project", "space_group": "P-6m2", "cell": {"a": 6.48, "c": 3.312}, "sites": [["Li", "1a", 0, 0, 0], ["Co", "3j", 0.5359, 0.4641, 0], ["Co", "3k", 0.2005, 0.7995, 0.5], ["P", "1c", "1/3", "2/3", 0], ["P", "3k", 0.818, 0.182, 0.5]]}}, "values": {"formation_energy_eV_per_atom": -0.559, "energy_above_hull_meV_per_atom": 0, "cohesive_energy_eV_per_atom": 4.51, "band_gap_eV": 0.0, "states_at_fermi_level_per_eV_per_atom": 0.34, "unenhanced_sommerfeld_coefficient_mJ_per_K2_per_mol_of_atoms": 0.8, "density_g_per_cm3": 6.67, "volume_Å3_per_atom": 10.97, "magnetic_order": "antiferromagnetic", "kind_of_order_is_decided_in_this_method": true, "net_moment_μB_per_formula_unit": 0.0, "dimensions_of_bonding": 3, "is_polar": false, "nearest_neighbours_Å": {"Co–P": 2.15, "Li–P": 2.63}, "neighbours": {"Li": "6 P at 2.63 Å and 6 Co at 2.80 Å [LiP₆ trigonal prism]", "Co1": "5 P (1 at 2.27 and 4 at 2.30 Å) and 6 Co (2 at 2.54 and 4 at 2.60 Å)", "Co2": "4 P (2 at 2.15 and 2 at 2.23 Å), 6 Co (2 at 2.58 and 4 at 2.60 Å) and 2 Li at 2.80 Å [CoP₄ tetrahedron, angles 96 to 112°]", "P1": "9 Co (6 at 2.23 and 3 at 2.27 Å)", "P2": "6 Co (2 at 2.15 and 4 at 2.30 Å) and 2 Li at 2.63 Å"}, "shortest_distances_of_other_pairs_Å": {"Li–Li": 3.32}, "lowest_mixture_of_other_formulas": [{"formula": "Li2Co12P7", "space_group": "P-6", "share_of_atoms": 0.764, "formation_energy_eV_per_atom": -0.543, "structure_is_from": "the Materials Project"}, {"formula": "CoP", "space_group": "Pnma", "share_of_atoms": 0.145, "formation_energy_eV_per_atom": -0.505, "structure_is_from": "the Materials Project"}, {"formula": "LiCo2P2", "space_group": "I4/mmm", "share_of_atoms": 0.091, "formation_energy_eV_per_atom": -0.619, "structure_is_by_analogy": true}], "energy_above_that_mixture_meV_per_atom": -15}, "notes_on_the_results": {"notes": ["Through its 6 P, Li shares faces with 2 Li, edges with 12 Co, and corners with 12 Co. Through its 5 P, Co1 shares edges with 2 Li and 8 Co, and corners with 4 Li and 12 Co (Co–P–Co 120 to 133°). Through its 4 P, Co2 shares edges with 2 Li and 6 Co, and corners with 14 Co (Co–P–Co 96 to 141°).", "The relaxed crystal is itself among the listed phases, one from the Materials Project, and the Materials Project or the COD lists a sample in its space group."]}, "run_times": {"relaxation_and_ground_state": ["r²SCAN single point, 3 runs (11 atoms): from 13 s (432 k-points, light settings) to 23 s (432 k-points, spin-polarised, light settings) on 4 vCPUs (AMD EPYC), summing to 50 s.", "r²SCAN single point, 7 runs (spin-polarised): from 11 s (11 atoms, 960 k-points) to 77 s (22 atoms, 512 k-points) on 16 vCPUs (AMD EPYC), summing to 3.4 min.", "r²SCAN relaxation, 2 runs (spin-polarised): 19 s (11 atoms, 396 k-points, 6 steps) and 1.8 min (22 atoms, 512 k-points, 4 steps) on 16 vCPUs (AMD EPYC).", "r²SCAN single point, 5 runs (spin-polarised, light settings): from 39 s (11 atoms, 432 k-points) to 2.4 min (22 atoms, 216 k-points) on 16 vCPUs, summing to 7.5 min.", "r²SCAN single point with band energies (22 atoms, 512 k-points, bands at 152 k-points, spin-polarised): 99 s on 16 vCPUs (AMD EPYC).", "Together these used 4.0 vCPU-hours."]}}